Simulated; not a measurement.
{"formula": "Na2Ta4O11", "space_group": "R-3c", "property": "point defect", "of": {"defect": "interstitial H"}, "method": {"name": "r²SCAN supercell at one k-point, searched from several starting structures in PBEsol, corrected for its size, and set against HSE06's band edges", "program": "VASP 6.6.1, with our DFT code for the band edges and the permittivity, and pydefect 0.10.1 for the correction", "known_error": "Hydrogen's levels were 0.07 eV from measured ones on average in eight semiconductors, though in wide gaps it came out deep where a shallow state is also seen; formation energies were 0.5 eV off for Schottky and Frenkel pairs, nearly all in halides, and a like calculation of neutral oxygen vacancies was 0.8 eV off."}, "notes": ["Charges from +1 to −1 were calculated, in a supercell of 102 atoms whose images lie 10.8 Å apart. There, at one mean-value k-point, away from Γ, VASP relaxed eleven defect structures with PBEsol, and then, with r²SCAN, the best at each charge that the defect held. A relaxation stops, often at its first step in the second functional, once it is predicted to gain under 4 meV more in the first or 8 meV in the second, and that gain is counted. One that runs out of steps may have up to 50 meV left. The size correction (after Kumagai and Oba) uses a static permittivity of 43 to 75 by axis.", "Only its likeliest places were calculated, so a lower one may have been missed. Only the nearest neighbours are listed, so longer bonds may be left out. In such a compound of Ta, HSE06's gap may be too wide as well as too narrow, and the levels' depths err with it. The edges' error also passes into the formation energies of charged states, and of those with a shallow or localised carrier.", "The remaining notes are on the crystal's structure and ground state.", "In a wide-gap oxide of Ti, V, Nb, Ta, Mo or W, the gap in r²SCAN is typically 0 to 15% below the measured edge of absorption, by our tests.", "With spin–orbit coupling a gap in r²SCAN is usually too narrow, so it needn't be nearer the real one than the gap without."], "caution": "Some of these results are doubtful; see the notes after them.", "structure": {"cell": {"a": 6.212, "c": 36.685}, "sites": [["Na", "12c", 0, 0, 0.1655], ["Ta", "6b", 0, 0, 0], ["Ta", "18e", 0.3633, 0, 0.25], ["O", "12c", 0, 0, 0.0939], ["O", "18e", 0.752, 0, 0.25], ["O", "36f", 0.0319, 0.2775, 0.5307]], "relaxed_in": "r²SCAN", "starting_structure": "a measured one from the Crystallography Open Database"}, "values": {"host_band_gap_eV": 5.01, "stable_charges": [1, -1], "transition_levels": [{"charges": "+1/-1", "above_valence_band_eV": 4.11, "below_conduction_band_eV": 0.9}], "formation_energy_with_fermi_level_at_valence_band_top_eV": {"+1": -2.23, "-1": 6.0}, "formation_energy_with_fermi_level_in_mid_gap_eV": 0.28, "growth_for_these_energies": {"favours_the_defect": "most", "chemical_potentials_from_elements_at_0_K_eV": {"H": -0.71}, "in_equilibrium_with": ["H₂ gas at 1000 K and 1 bar"]}}, "ground_state": {"method": "r²SCAN", "program": "our DFT code", "energy_above_hull_meV_per_atom": 0, "magnetic_order": "none"}, "notes_on_the_results": {"notes": ["Aligned by the mean electrostatic potential, HSE06's valence-band top lies 0.71 eV below r²SCAN's, and its conduction-band bottom 0.31 eV above r²SCAN's, whose gap is 3.99 eV with the supercell's settings. These values leave out spin–orbit coupling, which narrows the ground state's gap by 0.13 eV. Unless it is said below, a deep level stays put while those edges move, so its depth changes by that edge's shift.", "The level (+1/−1) takes more than one electron at once (negative U), and there the charge 0 lies 0.60 eV higher with its electron self-trapped (and its self-interaction taken out).", "At a charge of +1, it has 1 O at 0.98 Å. At a charge of −1, it has 1 Ta at 1.72 Å and 1 Na at 2.04 Å.", "These further numbers aren't settled. The distortion that traps the electron costs 0.61 eV, so that its light would peak at 4.11 eV.", "With the Fermi level at the valence-band top, the formation energy is 2.49 eV at a charge of 0. By these runs that charge is never stable.", "H₂ is taken as no richer than at 1000 K and 1 bar, and all else is at 0 K. Steam and hydrogen's other gaseous compounds are counted only as solids at 0 K, so in a crystal that hydrogen reduces easily the true formation energy is higher. With the Fermi level less than 2.23 eV above the valence-band top its energy is below zero, so it would form until it had pushed the Fermi level back.", "The remaining notes are on the crystal's structure and ground state.", "The ground state's band edges weren't searched for again with spin–orbit coupling, so its gap with that may be too wide."]}, "run_times": {"this_property": ["Our DFT code, r²SCAN single point (34 atoms, 32 k-points): 26 s on 4 vCPUs (Intel Xeon).", "Our DFT code, HSE06 single point (34 atoms, 16 k-points): 34 s on 16 vCPUs (AMD EPYC).", "Our DFT code, r²SCAN single point with band energies (34 atoms, 50 k-points, bands at 4 k-points): 13 s on 4 vCPUs (AMD EPYC).", "Our DFT code, r²SCAN DFPT Γ-point phonons, permittivity and Born charges with their ground state (34 atoms, 32 k-points, further k-points of its own for the field's response): 93 s on 16 vCPUs (AMD EPYC).", "pydefect, finite-size charge corrections, 17 runs: 2 to 4 s each on 4 vCPUs (Intel Xeon), summing to 40 s.", "Its runs, timed or not, include those on the perfect crystal, and any on an element, but not those behind its hull of competing phases."]}}